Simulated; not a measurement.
{"material": "amorphous Sb₃₃S₆₇", "nominal_atomic_percent": {"S": 67.0, "Sb": 33.0}, "how_its_cells_were_made": "A learned potential (a NEP) cooled 6 melts of about 100 atoms (starting temperature 1200 K) at 0.7 K/ps, under 0.3 GPa, and another, PET-MAD, annealed them. VASP, in r²SCAN+rVV10 without spin, then relaxed each glass's atoms and volume at 0 K. The melts were cooled under a load, which was chosen to bring six trial glasses near their measured densities. So fast a quench leaves more disorder than a real glass has, and the composition may really crystallise or unmix.", "cell": "Number 1 of 6. One cell's values scatter about the glass's.", "atoms_in_the_cell": {"S": 65, "Sb": 32}, "structure": {"method": "A learned potential's quench, last relaxed in r²SCAN+rVV10 by our DFT code.", "cubic_cell_side_angstrom": 13.8, "positions_angstrom": {"S": [[9.14, 10.31, 0.53], [9.55, 1.68, 11.29], [10.41, 10.46, 10.33], [9.21, 5.66, 7.23], [1.66, 5.91, 7.91], [3.68, 0.66, 2.61], [11.2, 6.68, 10.21], [4.77, 3.89, 2.18], [1.66, 4.66, 3.93], [12.66, 8.06, 9.55], [7.06, 13.11, 13.19], [11.15, 13.2, 1.2], [6.04, 10.04, 7.38], [10.79, 2.88, 8.19], [2.4, 4.02, 11.03], [1.17, 12.92, 7.25], [9.46, 0.63, 5.96], [7.9, 8.21, 9.74], [5.02, 12.25, 4.91], [12.5, 5.26, 10.94], [9.51, 6.78, 3.67], [13.47, 11.49, 12.44], [6.62, 7.3, 5.89], [10.2, 1.24, 4.15], [2.64, 10.64, 1.12], [5.58, 11.37, 10.36], [4.72, 8.61, 12.26], [0.87, 2.55, 8.32], [4.29, 6.66, 12.58], [0.95, 7.71, 2.53], [8.48, 11.09, 5.48], [12.47, 9.83, 1.87], [8.02, 5.3, 12.29], [3.87, 12.13, 0.37], [12.45, 13.6, 9.48], [5.03, 6.48, 9.18], [0.2, 4.56, 13.53], [9.03, 9.72, 8.98], [9.66, 12.1, 11.31], [6.96, 3.2, 9.13], [11.96, 3.31, 2.1], [0.68, 8.2, 13.05], [2.56, 0.44, 10.93], [11.05, 6.65, 0.47], [6.58, 1.76, 4.33], [5.65, 2.6, 12.62], [3.0, 0.17, 0.74], [2.89, 1.53, 5.75], [4.32, 7.29, 3.17], [3.96, 1.03, 9.56], [11.82, 4.12, 5.16], [1.45, 9.37, 9.66], [13.79, 0.6, 3.48], [4.86, 4.59, 5.77], [6.81, 13.62, 7.68], [11.81, 12.02, 6.08], [3.14, 9.38, 8.55], [13.58, 1.05, 13.56], [7.23, 7.51, 0.99], [8.85, 2.19, 0.82], [1.21, 10.32, 4.85], [8.59, 3.89, 1.96], [7.57, 9.99, 4.07], [7.98, 13.05, 2.62], [12.48, 7.75, 5.53]], "Sb": [[6.55, 1.25, 0.83], [3.6, 3.23, 4.2], [12.27, 9.42, 13.27], [13.73, 10.78, 6.91], [9.09, 7.71, 5.9], [8.7, 3.16, 4.41], [2.99, 3.74, 8.69], [7.3, 13.34, 5.2], [4.86, 12.2, 8.06], [6.2, 5.49, 0.08], [9.25, 3.73, 9.91], [3.7, 7.08, 7.24], [2.6, 5.94, 1.97], [0.46, 2.72, 1.45], [5.46, 8.94, 9.84], [10.0, 0.0, 9.53], [6.11, 5.76, 3.92], [1.11, 7.87, 4.95], [11.9, 6.1, 3.68], [13.55, 12.89, 1.28], [0.71, 2.19, 10.76], [6.98, 11.37, 1.19], [9.01, 7.47, 13.06], [11.62, 5.1, 7.39], [0.8, 6.85, 10.51], [10.44, 11.23, 2.44], [11.56, 4.29, 13.61], [2.07, 13.43, 4.32], [12.78, 0.3, 7.05], [1.88, 10.35, 12.51], [5.26, 9.76, 5.07], [6.41, 1.36, 10.68]]}}, "density": {"method": "The volume that VASP's r²SCAN+rVV10 gave after the learned potential's quench.", "known_error": "It was about 4% under the measured density in 32 chalcogenide glasses and films.", "g_per_cm3": 3.78}, "thermal_conductivity": {"method": "Calculated by the harmonic theory of Allen and Feldman, in r²SCAN+rVV10 without spin, by our plane-wave PAW DFT code. That relaxed the cell's atoms again at its volume, to 0.003 eV/Å, and found its force constants by perturbation theory, at 300 eV and Γ. They were interpolated to 4×4×4 wavevectors, with the long-ranged forces of the Born charges. A mode's diffusivity sums its couplings to the others by the heat flux, and we gave that sum's delta function a Gaussian's standard deviation of 0.52 meV, which is four spacings of the lower half of the modes. The modes have Bose–Einstein statistics, and the structure is frozen at every temperature. Anharmonicity, the long free paths of sound waves, any electrons' heat and a film's interfaces are left out.", "known_error": "It usually reads low, and it failed its check on changes. For about 35 chalcogenide glasses and films at room temperature, it gave a median of about 0.75 of the measured value, and 0.6 to 1.15 for eight in ten. Most bulk selenides read about 0.7, as did Ge₂Sb₂Te₅, the best-measured film, while one laboratory's films and two Te-rich glasses mostly read high. It followed the changes among bulk Ge–Ga–Se glasses, but among like tellurides it did worse than assuming none. Other temperatures are unchecked, and many such glasses soften or crystallise below 600 K.", "at_300_k_w_per_m_k": 0.2, "along_x_y_and_z_at_300_k_w_per_m_k": [0.194, 0.224, 0.182], "by_temperature_w_per_m_k": {"100 K": 0.161, "150 K": 0.181, "200 K": 0.191, "250 K": 0.197, "300 K": 0.2, "400 K": 0.203, "500 K": 0.205, "600 K": 0.206}}, "run_times": ["r²SCAN+rVV10 relaxation, perturbation theory with a field and Allen–Feldman sums in our DFT code (97 atoms): 507 s on 16 vCPUs (AMD EPYC)."]}